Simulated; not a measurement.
{"formula": "YCuO2", "space_group": "P6_3/mmc", "property": "orbital make-up of the electronic states", "method": {"name": "r²SCAN, with Löwdin's projections of the states", "program": "our DFT code", "known_error": "In our tests on 61 crystals, our DFT code and VASP agreed within 0.05 eV on a centre and 1 point on a share nine times in ten, but another choice of orbitals often changes a share by 10 to 60% of itself, and typically moves a centre by 0.1 eV, or by 0.3 for an early metal's d and 0.7 for a metal's p."}, "notes": ["Our DFT code projects the states on free atoms' orbitals, made orthogonal by Löwdin's method, and our own script averages over energy, so counts and shares are approximate.", "A shell's centre is the mean energy of the middle 80% of its filled states, over all its element's atoms, and its marks are the means around their 10% and 90% points. Its count includes its share of the bonds, so a formally empty shell has one too.", "What a shell has below the lowest energy that is counted, as in the 2s bands of N, O and F, is left out, so its count can be short.", "Energies are from the valence-band top, and states are counted down to −12 eV. A shell may have gaps between its marks, so its centre is a mean and needn't be a level. Weight in a distant band can pull a mark far out, and the centre too.", "The shares of the highest filled and the lowest empty state are means over any states that are degenerate with them. Those within 0.3 eV can differ, since a flatter band nearby can outweigh that state.", "The d shell of Y is wide enough to take in part of the neighbours' states, so its weight in the filled states can be too high.", "The remaining notes are on the crystal's structure and ground state.", "r²SCAN binds monovalent Cu in oxides too weakly against divalent Cu and the metal, by about 0.1 eV for each Cu atom in our test against measurement. So it makes Cu₂O unstable against CuO and Cu, though the real one is stable.", "r²SCAN puts Cu's and Ag's filled d levels too high, so such a compound's gap is typically 0.8 to 1.5 eV too narrow, and can close."], "caution": "Some of these results are doubtful; see the notes after them.", "values": {"filled_shells": {"Y 4d": {"electrons_per_atom": 1.2, "centre_eV": -3.79, "lower_mark_eV": -5.3, "upper_mark_eV": -0.9}, "Cu 3d": {"electrons_per_atom": 9.6, "centre_eV": -1.01, "lower_mark_eV": -3.3, "upper_mark_eV": -0.3}, "O 2p": {"electrons_per_atom": 5.0, "centre_eV": -3.65, "lower_mark_eV": -5.1, "upper_mark_eV": -1.5}}, "shares_within_0.3_eV_of_the_valence_band_top_percent": {"Cu 3d": 68, "O 2p": 20, "Y 4d": 2, "the rest": 10}, "shares_within_0.3_eV_of_the_conduction_band_bottom_percent": {"Y 4d": 42, "O 2p": 9, "Cu 3d": 6, "the rest": 43}, "shares_of_the_highest_filled_state_percent": {"Cu 3d": 69, "O 2p": 13, "Y 4d": 1, "the rest": 17}, "shares_of_the_lowest_empty_state_percent": {"Y 4d": 52, "O 2p": 9, "Cu 3d": 1, "the rest": 38}}, "structure": {"cell": {"a": 3.533, "c": 11.329}, "sites": [["Y", "2a", 0, 0, 0], ["Cu", "2c", "1/3", "2/3", 0.25], ["O", "4f", "1/3", "2/3", 0.0904]], "relaxed_in": "r²SCAN", "starting_structure": "a calculated one from the Materials Project"}, "ground_state": {"method": "r²SCAN", "program": "our DFT code", "energy_above_hull_meV_per_atom": 20, "magnetic_order": "none"}, "notes_on_the_results": {"notes": ["The rest of the states lies in shells that aren't named, such as most elements' outer s, or in no orbital, as between the atoms. At the conduction-band bottom it is so large that the named shells are a poor description. Most metals' empty p shells aren't projected on, so their neighbours' counts and shares take in part of that weight."]}, "run_times": {"this_property": ["Our DFT code, r²SCAN single point with density of states (8 atoms, 192 k-points, 1,620-point k-mesh for the density of states): 9 s on 4 vCPUs (AMD EPYC)."]}}